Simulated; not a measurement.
{"formula": "YBiO3", "space_group": "R-3", "property": "Bader charges", "method": {"name": "r²SCAN, with Bader's analysis of the density", "program": "our DFT code", "known_error": "In our tests on over 100 crystals, our DFT code's and VASP's mean charges of an element differed by 0.01 e in the median, and by about 0.3 e at most, in perchlorates, where our DFT code's match a calculation with all the electrons."}, "notes": ["A Bader charge is not an oxidation state: in a salt it's usually smaller, and in an alloy it also counts how the atoms share the space.", "Our own script averages the atoms' charges, and gives any maximum of the density on a bond between two like atoms of a non-metal or metalloid to those atoms.", "The values leave out spin–orbit coupling.", "The remaining notes are on the crystal's structure and ground state.", "With spin–orbit coupling a gap in r²SCAN is usually too narrow, so it needn't be nearer the real one than the gap without."], "caution": "The crystal's structure or ground state is in some doubt; see the notes after the results.", "values": {"mean_charges_e": {"Y": 2.22, "Bi": 1.88, "O": -1.37}, "mean_basin_volumes_Å3": {"Y": 13.1, "Bi": 19.4, "O": 14.9}}, "structure": {"cell": {"a": 6.026, "c": 14.748}, "sites": [["Y", "6c", 0, 0, 0.1389], ["Bi", "6c", 0, 0, 0.3572], ["O", "18f", 0.0424, 0.2902, 0.7465]], "relaxed_in": "r²SCAN", "starting_structure": "a calculated one from the Alexandria database"}, "ground_state": {"method": "r²SCAN", "program": "our DFT code", "energy_above_hull_meV_per_atom": 79, "magnetic_order": "none"}, "notes_on_the_results": {"notes": ["The remaining notes are on the crystal's structure and ground state.", "Another structure of this formula, one built by analogy in space group C2/c, lies 28 meV per atom below the crystal.", "Without spin–orbit coupling, a wide gap in r²SCAN of an oxide of Bi is typically within about 10% of the measured edge of absorption."]}, "run_times": {"this_property": ["Our DFT code, r²SCAN single point with Bader charges (10 atoms, 6×6×6 k-mesh): 9 s on 4 vCPUs (AMD EPYC)."]}}